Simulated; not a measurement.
{"material": "amorphous Pb₁₄Te₈₆ oxide", "family": "optical oxide films and glasses", "design": {"base": "Te", "second": "Pb", "second_percent": 14, "third": null, "third_percent": 0, "fourth": null, "fourth_percent": 0}, "nominal_atomic_percent": {"O": 65.03, "Pb": 4.9, "Te": 30.07}, "method": "One cell of this glass, which learned potentials quenched from the melt and DFT then relaxed. One cell's values scatter about the glass's. Springs kept the hot anions from pairing. So fast a quench leaves more disorder than a real glass has, and the composition may really crystallise or unmix. VASP then calculated the cells in r²SCAN+rVV10 at one k-point, without spin. A cell counts as relaxed if no force is over 0.15 eV/Å. A learned potential proposes how the ions follow a strain or a field, and directions in which it slides are pinned. That can leave one cell's modulus a fifth too high. The moduli are Voigt's averages, an upper bound. Neighbours are counted within 1.32 times the cation's usual distance to its three nearest anions, and their means are over the cations. The mean bond length averages each kind of bond's median. The formation energy is from the elements' crystals and molecules, whose runs had their own cutoff and k-meshes, with no correction. The electrons' responses are plain r²SCAN's. The spectrum is of independent electrons on a finer mesh, with the empty bands raised by HSE06's shift. Tauc's line is fitted where α is 30,000 to 200,000 per cm, and no gap is given where it ends well below the cells' lowest transitions. The index is at 633 nm, from ε∞ in a finite field, with that spectrum's dispersion.", "check_against_measurements": {"summary": "Against measurements on dense films and bulk glasses of oxides and oxynitrides, this method's mean error, and its root-mean-square error in a change, were: density 1% low and 5% (45 cases); Young's modulus 18% low and 21% (29 cases); index 1% high and 3% (34 cases); dielectric constant κ 3% low and 37% (76 cases); Tauc gap 13% low and 23% (31 cases, and 1 with no value). Over amorphous materials of all sorts, they were 1% high and 2% for 50 bond lengths, and 1% high and 13% for 53 coordination numbers. No formation energy or thermal conductivity was compared.", "properties": {"density": {"bar": "met", "least_change_taken_as_resolved": "12%"}, "Young's modulus": {"bar": "missed, with an error in a change of 21% (23% among films), against a bar of 11% and 64% for predicting no change", "least_change_taken_as_resolved": "26%"}, "refractive index": {"bar": "missed, with an error in a change of 4.1% among films, against a bar of 3.5% and 19% for predicting no change", "least_change_taken_as_resolved": "7%"}, "dielectric constant κ": {"bar": "missed, with an error in a change of 37% (45% among films), against a bar of 15% and 90% for predicting no change", "least_change_taken_as_resolved": "57%"}, "Tauc gap": {"bar": "missed, with an error in a change of 23%, against a bar of 9% and 39% for predicting no change", "least_change_taken_as_resolved": "26%"}, "mean bond length": {"bar": "missed, with an error in a change of 2.7% among films, against a bar of 2% and 22% for predicting no change", "least_change_taken_as_resolved": "4%"}, "mean coordination number": {"bar": "missed, with an error in a change of 13% (15% among films), against a bar of 10% and 69% for predicting no change", "least_change_taken_as_resolved": "17%"}}}, "atoms_in_the_cell": {"O": 65, "Pb": 5, "Te": 30}, "density_g_per_cm3": 6.14, "youngs_modulus_gpa": 46.795, "mean_coordination": 4.314, "mean_bond_length_angstrom": 2.113, "formation_energy_ev_per_atom": -1.124, "static_dielectric_constant": 25.984, "refractive_index": 2.253, "tauc_gap_ev": 3.58, "bulk_modulus_gpa": 36.178, "shear_modulus_gpa": 18.216, "electronic_dielectric_constant": 4.767, "hse06_gap_between_levels_at_gamma_ev": 3.757, "failures": [], "structure_from_the_learned_potential": {"cubic_cell_side_angstrom": 11.58, "positions_angstrom": {"O": [[9.59, 6.469, 8.487], [11.377, 1.369, 7.95], [6.864, 6.068, 4.006], [0.308, 0.021, 3.652], [8.392, 5.026, 11.291], [0.269, 9.589, 8.761], [8.175, 8.056, 11.451], [5.613, 8.548, 10.679], [7.67, 9.259, 2.863], [3.601, 1.27, 10.575], [8.885, 0.078, 3.283], [8.545, 10.086, 5.512], [2.37, 10.64, 7.509], [6.408, 8.432, 5.444], [10.173, 5.356, 4.434], [2.853, 3.814, 10.575], [0.959, 6.833, 1.004], [4.023, 6.502, 9.772], [5.339, 0.971, 2.843], [3.469, 7.906, 7.347], [0.456, 2.656, 11.123], [10.995, 7.281, 2.801], [5.033, 3.974, 8.955], [5.614, 3.663, 4.337], [10.455, 0.527, 1.149], [2.437, 9.358, 5.087], [4.651, 3.178, 1.13], [0.866, 5.494, 10.345], [10.343, 3.933, 9.466], [8.024, 3.761, 5.287], [8.081, 6.189, 6.381], [7.497, 11.359, 0.845], [5.772, 6.725, 1.031], [10.352, 2.567, 4.066], [4.484, 10.704, 0.521], [8.308, 6.354, 2.083], [3.4, 8.2, 0.687], [1.475, 3.611, 5.56], [8.702, 1.864, 7.244], [2.137, 7.251, 3.395], [10.482, 9.484, 3.767], [11.242, 9.408, 11.466], [9.266, 8.956, 9.085], [4.09, 0.403, 5.213], [6.917, 2.847, 10.6], [2.507, 1.653, 3.286], [0.026, 5.029, 7.502], [4.425, 9.025, 3.197], [2.498, 5.3, 7.823], [10.825, 7.551, 5.834], [6.611, 0.06, 7.197], [1.492, 0.11, 1.177], [7.401, 2.528, 1.815], [7.684, 4.531, 8.558], [3.326, 2.114, 7.739], [10.621, 4.836, 1.494], [5.996, 2.696, 6.897], [4.857, 10.856, 9.225], [3.62, 5.286, 5.439], [7.016, 7.861, 8.6], [0.03, 10.478, 6.168], [9.459, 0.697, 9.852], [2.079, 4.354, 1.611], [4.438, 5.594, 2.874], [1.775, 7.971, 10.268]], "Pb": [[1.706, 1.266, 6.313], [4.622, 10.156, 7.019], [1.054, 9.043, 2.159], [9.279, 2.608, 11.402], [0.217, 0.067, 10.709]], "Te": [[9.787, 7.456, 4.304], [0.603, 5.559, 2.406], [6.591, 4.62, 10.086], [0.428, 1.264, 2.231], [7.165, 1.435, 6.098], [8.658, 7.849, 7.463], [10.213, 11.102, 4.763], [6.046, 1.548, 1.071], [11.394, 8.238, 10.009], [6.629, 5.062, 5.646], [6.9, 9.922, 4.494], [7.408, 9.133, 10.079], [3.651, 0.143, 3.422], [2.8, 2.808, 0.584], [1.388, 5.338, 6.181], [3.556, 7.898, 4.437], [4.95, 2.076, 8.583], [0.926, 3.739, 9.619], [3.501, 10.947, 10.494], [9.64, 4.625, 7.823], [2.546, 6.477, 11.226], [5.186, 8.733, 1.004], [9.351, 6.41, 0.535], [8.918, 10.545, 1.738], [6.33, 5.394, 2.212], [9.799, 0.404, 8.035], [9.21, 3.909, 3.616], [1.281, 9.232, 6.884], [4.164, 6.284, 7.927], [3.804, 4.115, 3.961]]}}, "structure_relaxed_by_dft": {"cubic_cell_side_angstrom": 11.688, "positions_angstrom": {"O": [[9.684, 6.531, 8.564], [11.492, 1.396, 8.031], [6.89, 6.159, 4.072], [0.306, 0.004, 3.684], [8.473, 5.05, 11.428], [0.253, 9.624, 8.834], [8.235, 8.032, 11.539], [5.689, 8.526, 10.794], [7.775, 9.413, 2.863], [3.681, 1.245, 10.669], [9.06, 0.058, 3.332], [8.667, 10.119, 5.51], [2.379, 10.702, 7.585], [6.363, 8.641, 5.392], [10.288, 5.417, 4.485], [2.809, 3.811, 10.62], [1.0, 6.877, 1.0], [3.976, 6.542, 9.79], [5.259, 1.09, 2.794], [3.549, 7.961, 7.356], [0.41, 2.7, 11.22], [11.13, 7.312, 2.827], [5.102, 3.93, 9.126], [5.659, 3.745, 4.481], [10.571, 0.501, 1.172], [2.459, 9.425, 5.155], [4.695, 3.256, 0.982], [0.859, 5.532, 10.428], [10.404, 4.0, 9.573], [8.109, 3.888, 5.363], [8.163, 6.331, 6.428], [7.608, 11.594, 0.918], [5.815, 6.795, 1.146], [10.425, 2.633, 4.172], [4.548, 10.738, 0.469], [8.385, 6.387, 2.113], [3.447, 8.228, 0.609], [1.531, 3.61, 5.687], [8.776, 1.874, 7.373], [2.146, 7.322, 3.458], [10.644, 9.543, 3.815], [11.379, 9.495, 11.552], [9.322, 9.012, 9.208], [4.061, 0.42, 5.18], [7.063, 2.85, 10.689], [2.426, 1.649, 3.301], [11.631, 4.985, 7.522], [4.311, 9.15, 3.133], [2.4, 5.435, 7.87], [10.972, 7.616, 5.866], [6.681, 0.054, 7.131], [1.505, 0.134, 1.196], [7.39, 2.613, 1.858], [7.721, 4.669, 8.696], [3.453, 2.1, 7.804], [10.739, 4.879, 1.524], [6.115, 2.732, 7.02], [4.913, 10.892, 9.312], [3.607, 5.375, 5.509], [7.106, 7.928, 8.674], [0.055, 10.54, 6.227], [9.596, 0.734, 9.948], [2.093, 4.378, 1.567], [4.477, 5.582, 2.944], [1.768, 8.012, 10.347]], "Pb": [[1.771, 1.264, 6.407], [4.657, 10.234, 7.072], [1.066, 9.071, 2.193], [9.408, 2.642, 11.532], [0.218, 0.073, 10.84]], "Te": [[9.943, 7.523, 4.339], [0.635, 5.591, 2.373], [6.652, 4.615, 10.239], [0.464, 1.258, 2.281], [7.274, 1.506, 6.168], [8.768, 7.935, 7.587], [10.361, 11.147, 4.805], [6.109, 1.599, 1.063], [11.508, 8.311, 10.116], [6.732, 5.189, 5.733], [7.029, 10.092, 4.493], [7.462, 9.133, 10.208], [3.635, 0.179, 3.396], [2.85, 2.861, 0.55], [1.3, 5.344, 6.231], [3.585, 8.009, 4.434], [5.062, 2.066, 8.668], [0.895, 3.77, 9.731], [3.559, 11.045, 10.569], [9.685, 4.676, 7.949], [2.559, 6.529, 11.278], [5.203, 8.785, 0.992], [9.407, 6.444, 0.562], [9.028, 10.713, 1.738], [6.367, 5.454, 2.294], [9.919, 0.441, 8.131], [9.317, 3.979, 3.694], [1.304, 9.303, 6.942], [4.12, 6.305, 7.947], [3.863, 4.163, 4.098]]}}, "run_times": ["melt and quench on the learned potential PET-MAD-S 1.6 (with VASP's single points, to correct its pressure), 6 runs (100 atoms): 4,079 to 9,696 s each on 4 vCPUs (AMD EPYC, Intel Xeon).", "r²SCAN+rVV10 relaxation in VASP, 6 runs (100 atoms): 768 to 2,795 s each on 16 vCPUs (AMD EPYC).", "r²SCAN response to a field in VASP, 4 runs (100 atoms): 1,181 to 2,513 s each on 16 vCPUs (AMD EPYC, Intel Xeon).", "r²SCAN response to a field in VASP (again, by damped steps, as the Born charges had missed their sum rule), 2 runs (100 atoms): 1,858 to 5,515 s each on 16 vCPUs (AMD EPYC, Intel Xeon).", "r²SCAN+rVV10 force constants in VASP, 4 runs (100 atoms): 563 to 1,063 s each on 16 vCPUs (AMD EPYC).", "r²SCAN+rVV10 elastic constants in VASP, 6 runs (100 atoms): 1,126 to 2,428 s each on 16 vCPUs (AMD EPYC, Intel Xeon).", "HSE06 levels in VASP, 4 runs (100 atoms): 247 to 345 s each on 16 vCPUs (AMD EPYC).", "r²SCAN optical spectrum in VASP, 4 runs (100 atoms): 660 to 896 s each on 16 vCPUs (AMD EPYC)."]}